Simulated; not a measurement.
{"formula": "SrPH", "space_group": "P2_1/m", "property": "band gap", "method": {"name": "HSE06, without phonons or spin–orbit coupling, but for the values that name the coupling", "program": "dft", "known_error": "In our tests on 150 semiconductors to which it gave 1 to 4 eV, HSE06 missed the measured gap by 0.3 eV on average, and was up to about 1 eV too narrow in ionic ones."}, "notes": ["HSE06's band edges were sought on its k-mesh, at points where the ground state's bands lie at or near their edges, and where its own levels pointed to a narrower gap. So a place that symmetry doesn't fix is usually taken from those bands, and is only rough.", "Coordinates of k are in the reciprocal axes of the conventional cell."], "structure": {"cell": {"a": 4.287, "b": 4.669, "c": 6.334, "beta": 97.01}, "sites": [["Sr", "2e", 0.2491, 0.25, 0.2489], ["P", "2e", 0.2579, 0.25, 0.7551], ["H", "2e", 0.9689, 0.25, 0.6131]], "relaxed_in": "r²SCAN", "starting_structure": "a calculated one from the Alexandria database"}, "values": {"band_gap_eV": 1.47, "gap_type": "indirect", "valence_top_at": "Γ", "conduction_bottom_at": "near k = (0.5, 0.44, 0)", "least_direct_gap_eV": 1.6, "least_direct_gap_at": "Γ", "band_gap_with_spin_orbit_eV": 1.45}, "ground_state": {"method": "r²SCAN", "program": "dft", "energy_above_hull_meV_per_atom": 0, "band_gap_eV": 1.06, "magnetic_order": "none"}, "notes_on_the_results": {"notes": ["The gap with spin–orbit coupling is HSE06's, less the 0.02 eV that the coupling takes from the gap in r²SCAN on this structure."]}, "run_times": {"this_property": ["HSE06 single point with band energies (6 atoms, 126 k-points, bands at 2 k-points): 12 s on 16 vCPUs (Intel Xeon).", "r²SCAN+SOC single point with band energies (6 atoms, 72 k-points, with a search for the band edges over many further k-points): 5 s on 16 vCPUs (Intel Xeon).", "Together these used 4.5 vCPU-minutes.", "Of these, the runs added for a study of the band edges with spin–orbit coupling (methods run: r²SCAN+SOC) used 80 vCPU-seconds.", "A calculation may also rest on runs that weren't added for it."]}}